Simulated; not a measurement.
{"series": "Ti through openings in monolayer 1H-WSe₂", "what_changes": "the opening", "about": "These values are gathered from the members' own records, and the series may have further members that aren't given here. A pair of members is compared in the methods that have both. The methods disagree on it if two put it in opposite orders, each by more than any stated margin, and it's otherwise too close to tell if one is within that margin. Signs are counted likewise. A percentage is null where the mean size is within the margin. Agreement between methods doesn't show that they're right.", "quantities": [{"quantity": "the barrier for one neutral atom to pass through, from where it lands on the upper face (0 where it falls into the opening; a low one can hide a deep trap, as it leaves out the energy to get away), in eV", "methods_and_checks": ["Plane-wave PAW DFT in our DFT code, on a neutral, free-standing sheet. r²SCAN+rVV10 (in TaS₂ and NbS₂, rev-vdW-DF2) relaxed the minima and paths, which the learned potential PET-MAD-S 1.6 proposed, and the other functionals are single points at its structures. The barriers are unchecked, as we found no measured one for a metal's passage through a known opening. Against related measurements, mostly on supported sheets or bulk crystals, r²SCAN+rVV10 missed two of our marks. Taking a top under the free atom's energy plus 0.3 eV as passable, it gave 4 of 5 reported outcomes (3 of them inferred with DFT's help), but not the only one that was blocked, Au at bilayer silica. For K on graphene it gave a binding 46% (0.46 eV) stronger, and a height just over 7% lower, than those on graphite, against marks of 25% and 7%. It met our marks on 6 bond lengths in graphene's holes (1.2% off on average; 4 are EXAFS fits of N-doped carbon powders) and on adatoms' sites and magnetism (5 of 6 right, but not Co's site). The search can miss a lower path or minimum. A second one, with other random starts and twice the effort, moved 5 of 58 random cases' barriers by over 0.1 eV: one down by 0.4 eV (53%), and four up by 8 to 14%. Another learned potential led DFT to a barrier over 0.1 eV lower in 2 of 27 (by 4 to 5%), and to such a deeper minimum in 1 of 28 (by 7% of its binding). Cells about twice as large moved 10 barriers by 0.05 eV on average (1.5% of their mean, but 45% of the smallest), and their binding energies by up to 7%, though the cases that depend most on the k-mesh weren't among them. In 4 cases VASP, on the same structures, differed by up to 0.02 eV in the barrier (at most 8%) and up to 0.13 eV in the binding energy (29% of that one)."], "members": [{"member": "O in place of one Se of the upper face", "note": "A trap lies on the path, out of which the atom has to climb about 3.0 eV in r²SCAN+rVV10, more than the barrier from above. On the way from below the atom meets a trap, out of which it has to climb about 2.1 eV in r²SCAN+rVV10, more than the barrier from that side. In r²SCAN+rVV10 the cell's moment is 2 μB at the upper landing and 0 at the top, so the barrier assumes that the spin changes freely on the way.", "r²SCAN+rVV10": 2.15, "HSE06+rVV10": 2.2, "rev-vdW-DF2": 2.05, "RPBE": 2.28}, {"member": "no defect", "note": "A trap lies on the path, out of which the atom has to climb about 1.9 eV in r²SCAN+rVV10, more than the barrier from above. The highest hop stays outside the sheet, on one face, so the crossing itself is easier than the barrier. In r²SCAN+rVV10 the cell's moment is 4 μB at the upper landing and 2 at the top, so the barrier assumes that the spin changes freely on the way.", "r²SCAN+rVV10": 0.75, "HSE06+rVV10": 0.86, "rev-vdW-DF2": 0.41, "RPBE": 0.43}, {"member": "one Se vacancy in the upper face", "note": "On the way from below the atom meets a trap, out of which it has to climb about 1.2 eV in r²SCAN+rVV10, more than the barrier from that side.", "r²SCAN+rVV10": 3.71, "HSE06+rVV10": 3.78, "rev-vdW-DF2": 3.6, "RPBE": 3.73}, {"member": "one W vacancy", "note": "From above the atom relaxes as far as it does from below, so no barrier was found on the way in. What holds it back is the depth of its minimum. In r²SCAN+rVV10 the opening holds the atom 9.7 eV more tightly than the perfect sheet does, so getting away costs more than passing.", "r²SCAN+rVV10": 0.0}, {"member": "two Se vacancies, one in each face and as close as they can be", "note": "In r²SCAN+rVV10 the opening holds the atom 2.8 eV more tightly than the perfect sheet does, so getting away costs more than passing.", "r²SCAN+rVV10": 2.35, "HSE06+rVV10": 2.27, "rev-vdW-DF2": 2.37, "RPBE": 2.51}, {"member": "two neighbouring Se vacancies in the upper face", "note": "The top is a crossing of two electronic states, and not a smooth saddle. Other functionals would put that crossing elsewhere, so their single points there are probably too low.", "r²SCAN+rVV10": 3.59, "HSE06+rVV10": 3.68, "rev-vdW-DF2": 3.45, "RPBE": 3.45}, {"member": "a vacancy of one W and three of its Se neighbours (cut from the upper face)", "note": "In r²SCAN+rVV10 the cell's moment is 0 μB at the upper landing and 2 at the top, so the barrier assumes that the spin changes freely on the way. In r²SCAN+rVV10 the opening holds the atom 5.1 eV more tightly than the perfect sheet does, so getting away costs more than passing.", "r²SCAN+rVV10": 0.11, "HSE06+rVV10": 0.12, "rev-vdW-DF2": 0.12, "RPBE": 0.02}, {"member": "two neighbouring empty Se columns", "note": "In r²SCAN+rVV10 the cell's moment is 2 μB at the upper landing and 0 at the top, so the barrier assumes that the spin changes freely on the way. In r²SCAN+rVV10 the opening holds the atom 3.5 eV more tightly than the perfect sheet does, so getting away costs more than passing.", "r²SCAN+rVV10": 1.25, "HSE06+rVV10": 1.22, "rev-vdW-DF2": 1.12, "RPBE": 1.26}]}, {"quantity": "the atom's binding energy in the deepest minimum that was found at the opening with the sheet's atoms in their places, from the free atom (positive where it binds), in eV", "methods_and_checks": ["Plane-wave PAW DFT in our DFT code, on a neutral, free-standing sheet. r²SCAN+rVV10 (in TaS₂ and NbS₂, rev-vdW-DF2) relaxed the minima and paths, which the learned potential PET-MAD-S 1.6 proposed, and the other functionals are single points at its structures. The barriers are unchecked, as we found no measured one for a metal's passage through a known opening. Against related measurements, mostly on supported sheets or bulk crystals, r²SCAN+rVV10 missed two of our marks. Taking a top under the free atom's energy plus 0.3 eV as passable, it gave 4 of 5 reported outcomes (3 of them inferred with DFT's help), but not the only one that was blocked, Au at bilayer silica. For K on graphene it gave a binding 46% (0.46 eV) stronger, and a height just over 7% lower, than those on graphite, against marks of 25% and 7%. It met our marks on 6 bond lengths in graphene's holes (1.2% off on average; 4 are EXAFS fits of N-doped carbon powders) and on adatoms' sites and magnetism (5 of 6 right, but not Co's site). The search can miss a lower path or minimum. A second one, with other random starts and twice the effort, moved 5 of 58 random cases' barriers by over 0.1 eV: one down by 0.4 eV (53%), and four up by 8 to 14%. Another learned potential led DFT to a barrier over 0.1 eV lower in 2 of 27 (by 4 to 5%), and to such a deeper minimum in 1 of 28 (by 7% of its binding). Cells about twice as large moved 10 barriers by 0.05 eV on average (1.5% of their mean, but 45% of the smallest), and their binding energies by up to 7%, though the cases that depend most on the k-mesh weren't among them. In 4 cases VASP, on the same structures, differed by up to 0.02 eV in the barrier (at most 8%) and up to 0.13 eV in the binding energy (29% of that one)."], "members": [{"member": "O in place of one Se of the upper face", "note": "In r²SCAN+rVV10 a minimum with an atom of the sheet out of its place lies 0.94 eV deeper.", "r²SCAN+rVV10": 2.74, "HSE06+rVV10": 2.71, "rev-vdW-DF2": 3.11, "RPBE": 2.3}, {"member": "no defect", "note": "In r²SCAN+rVV10 a minimum with an atom of the sheet out of its place lies 0.9 eV deeper. In its deepest minimum the guest has taken the site of one W, which it has pushed 1.8 Å away. That minimum still counts, as that atom keeps at least half of its bonds.", "r²SCAN+rVV10": 1.74, "HSE06+rVV10": 1.72, "rev-vdW-DF2": 2.08, "RPBE": 1.11}, {"member": "one Se vacancy in the upper face", "r²SCAN+rVV10": 4.94, "HSE06+rVV10": 4.85, "rev-vdW-DF2": 5.3, "RPBE": 4.52}, {"member": "one W vacancy", "r²SCAN+rVV10": 11.27, "HSE06+rVV10": 11.51, "rev-vdW-DF2": 11.25, "RPBE": 10.46}, {"member": "two Se vacancies, one in each face and as close as they can be", "r²SCAN+rVV10": 4.36, "HSE06+rVV10": 4.32, "rev-vdW-DF2": 4.75, "RPBE": 3.98}, {"member": "two neighbouring Se vacancies in the upper face", "note": "The top is a crossing of two electronic states, and not a smooth saddle. Other functionals would put that crossing elsewhere, so their single points there are probably too low.", "r²SCAN+rVV10": 5.12, "HSE06+rVV10": 5.0, "rev-vdW-DF2": 5.5, "RPBE": 4.74}, {"member": "a vacancy of one W and three of its Se neighbours (cut from the upper face)", "r²SCAN+rVV10": 6.61, "HSE06+rVV10": 6.43, "rev-vdW-DF2": 7.02, "RPBE": 6.39}, {"member": "two neighbouring empty Se columns", "r²SCAN+rVV10": 5.04, "HSE06+rVV10": 5.02, "rev-vdW-DF2": 5.21, "RPBE": 4.45}]}]}